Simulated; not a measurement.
{"formula": "BaMg2Ag4", "space_group": "I4/mmm", "property": "surface energy and work function", "of": {"face": "(1 0 1)", "termination": "half a plane of Ba, with Mg at 1.14 Å beneath it as cut"}, "method": {"name": "r²SCAN on a slab", "program": "dft", "known_error": "In our r²SCAN tests, work functions were 0.2 eV too low on average and up to 0.7 (37 faces of 16 crystals), and five elements' mean surface energies within 21% of measurement; compounds' are untested."}, "notes": ["The surface stress is rough: in our test on one face of a metal, it went from 0.8 to 1.9 N/m with the mesh and the thickness.", "The cut leaves half of one plane on each side, and a face that ends in a whole plane can have very different values.", "The cut breaks 17.4 Ba–Ag (3.21 to 3.52 Å), 11.6 Mg–Ag (3.04 Å), 5.8 Ag–Ag (3.15 Å) and 2.9 Mg–Mg (2.90 Å) bonds per nm², for the two new faces together.", "The slab is bare and stoichiometric. A learned potential (PET-OMat) chose its cut and starting positions, from which r²SCAN relaxed it. A reconstruction may have been missed, and no other thickness was tried."], "structure": {"cell": {"a": 7.353, "c": 5.805}, "sites": [["Ba", "2a", 0, 0, 0], ["Mg", "4d", 0, 0.5, 0.25], ["Ag", "8h", 0.3089, 0.3089, 0]], "relaxed_in": "r²SCAN", "starting_structure": "a calculated one from the Alexandria database", "slab": {"atoms": 42, "thickness_A": 13.7, "surface_cell": {"a": 5.95, "b": 11.91, "gamma": 103.7}}}, "values": {"surface_energy_J_per_m2": 0.76, "work_function_eV": 2.57, "tensile_surface_stress_averaged_over_directions_N_per_m": 0.6, "outer_atoms_move_out_from_slab_middle_A": {"Ba": -0.07}}, "ground_state": {"method": "r²SCAN", "program": "dft", "energy_above_hull_meV_per_atom": 38, "magnetic_order": "none"}, "notes_on_the_results": {"notes": ["Another cut of this face gives 0.76 J/m², as the mean of its two sides."]}, "run_times": {"this_property": ["The learned potential PET-OMat, first guess at the structure, which DFT may not use (7 atoms): 8 s on 4 vCPUs (AMD EPYC).", "The learned potential PET-OMat, screening and relaxations of candidate slabs, 3 runs (at most 112 atoms): from 42 s (1 face) to 3.7 min (12 faces) on 16 vCPUs, summing to 5.1 min.", "r²SCAN relaxation in a fixed cell, 4 runs (cell with vacuum, 4 steps): from 23 s (28 atoms, 35 k-points) to 82 s (21 atoms, 49 k-points) on 16 vCPUs, summing to 3.3 min.", "r²SCAN single point, 5 runs: from 27 s (28 atoms, 80 k-points, cell with vacuum) to 99 s (21 atoms, 100 k-points, cell with vacuum) on 16 vCPUs, summing to 5.2 min.", "r²SCAN single point, 3 runs (7 atoms): from 49 s (1,300 k-points) to 94 s (1,440 k-points) on 4 vCPUs (AMD EPYC), summing to 3.4 min.", "Together these used 3.9 vCPU-hours.", "These runs were for 4 cuts of its faces together."]}}